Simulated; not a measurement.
{"molecule": "RuH(CO)", "what": "The cross section and rate for the ionisation of carbonylhydridoruthenium by electrons, with its polarisability, in the gas", "formula": "CHORu", "ligands": {"CO": "carbonyl"}, "about": "Each species is calculated as one molecule in vacuum, in its lowest form found. Molecules are chosen to fill series, and some have never been made.", "series": ["The ions of MH(CO), in the gas", "The ions of Ru(CO)X, in the gas", "The ions of RuHₙ(CO), in the gas", "The ions of RuH(CO)ₙ, in the gas"], "method": {"structure": "The lowest form found of the neutral, a doublet, from starts that the learned potential OrbMol-v2 proposed. It was relaxed in ωB97X-D3(BJ), in PySCF.", "cross_section": "The binary-encounter-Bethe (BEB) model of Kim and Rudd (Phys. Rev. A 50, 3954), a formula with no fitted constant, on the binding and kinetic energies of Hartree–Fock orbitals from PySCF 2.15.1. Those are in def2-TZVP. The level with the largest share (67%) of the orbital that ωB97X-D3(BJ)'s ion lacks is moved to ωB97M-V's vertical ionisation energy, as is any that lies above that, and the others keep Hartree–Fock's energies, which are often too deep. The rates depend strongly on those levels, so they're rougher than the peak. It's the total over all the ions that a collision gives, but leaves out excitation followed by autoionisation. Orbitals of like energies are listed together. Atoms beyond Ne have that basis uncontracted, and SBKJC core potentials, after Huo and Kim (Chem. Phys. Lett. 319, 576). Ionisation from those cores is left out.", "on_G₀W₀'s_levels": "The same sum, on ωB97X-D3(BJ)'s orbitals in that basis, with their binding energies from PySCF's G₀W₀ (density-fitted, by analytic continuation), and with no level moved. Each estimates a band of the photoelectron spectrum, without spin–orbit coupling, though beyond about 20 eV a real band often breaks up into satellites. Levels that DFT puts deeper than 40 eV only keep DFT's energies, and are marked so. A level's make-up is Löwdin's, in the free atoms' orbitals. Each spin has levels of its own, which only roughly stand for the ion's multiplets.", "dipole_and_polarisability": "ωB97M-V without its VV10 term, in PySCF, with all electrons in x2c-TZVPPall and diffuse functions. The polarisability is the electronic part alone, from the dipole in small static fields."}, "checks_against_measurements": ["On 1 measured peak cross section of a transition metal's compound, BEB on Hartree–Fock's levels is off by 0.30 Å² (2.0%), but that is too few to judge. BEB on G₀W₀'s levels is off by 9.7%.", "The rates, and the cross sections away from the peak, aren't checked.", "On 23 measured first photoelectron bands of transition metals' compounds (mostly closed shells), G₀W₀ is off by a mean of 0.25 eV (2.6%) and at most 0.7 eV, which passes the limit of 5% that was set beforehand. Their deeper levels aren't checked.", "On 16 measured polarisabilities (of hydrides, halides, three metallocenes and OsO4), ωB97M-V is off by a mean of 0.31 Å³ (3.6%), which passes the limit of 6% that was set beforehand, as do its trends. It had no case like this one, so this counts as unchecked."], "vertical_ionisation_energy_eV": {"ωB97M-V": 8.09, "PBE0-D3(BJ)": 8.14, "r²SCAN-D4": 8.22, "B2GP-PLYP-D3(BJ)": 8.26, "CCSD(T)": 8.18}, "Hartree–Fock_orbitals_[binding_eV,kinetic_eV,electrons]": [[9.4, 42.8, 1], [9.7, 64.0, 1, "moved to the ionisation energy"], [9.8, 61.9, 2], [10.3, 64.5, 2], [10.8, 64.5, 1], [11.3, 25.7, 1], [11.8, 44.7, 1], [16.5, 51.6, 4], [16.9, 55.1, 2], [20.9, 68.3, 2], [39.7, 76.9, 2], [57.4, 59.8, 2], [58.9, 59.1, 2], [60.1, 59.2, 2], [85.2, 37.0, 1], [87.0, 36.9, 1], [308.7, 436.2, 2], [560.8, 794.4, 2]], "BEB_cross_section_Å²": {"10 eV": 0.185, "12 eV": 0.846, "15 eV": 2.07, "20 eV": 3.94, "30 eV": 6.59, "50 eV": 8.7, "70 eV": 9.22, "100 eV": 9.12, "200 eV": 7.52, "500 eV": 4.58, "1000 eV": 2.82}, "its_peak": {"eV": 79, "Å²": 9.26}, "BEB_rate_coefficient_for_Maxwellian_electrons_m³_per_s": {"kT = 2 eV": {"value": 4.1e-16, "with_the_methods'_highest_and_lowest_ionisation_energies": [4e-16, 4.1e-16]}, "kT = 3 eV": {"value": 2.8e-15, "with_the_methods'_highest_and_lowest_ionisation_energies": [2.7e-15, 2.8e-15]}, "kT = 5 eV": {"value": 1.5e-14, "with_the_methods'_highest_and_lowest_ionisation_energies": [1.5e-14, 1.5e-14]}, "kT = 10 eV": {"value": 7e-14, "with_the_methods'_highest_and_lowest_ionisation_energies": [7e-14, 7e-14]}}, "on_G₀W₀'s_levels": {"G₀W₀_levels_[binding_eV,kinetic_eV,electrons,make-up]": [[7.9, 64.0, 1, "100% Ru 4d"], [8.4, 51.4, 1, "69% Ru 4d"], [8.4, 64.3, 1, "100% Ru 4d"], [8.7, 61.8, 2, "82% Ru 4d"], [9.1, 63.1, 2, "84% Ru 4d"], [11.1, 31.0, 1, "54% H 1s, 33% Ru 4d"], [11.3, 37.1, 1, "46% H 1s, 45% Ru 4d"], [14.9, 51.5, 3, "60% O 2p, 32% C 2p"], [14.9, 56.0, 3, "41% O 2p, 24% C 2p"], [18.1, 67.5, 2, "44% O 2p, 25% C 2s"], [33.5, 78.0, 2, "58% O 2s"], [51.3, 60.2, 2, "100% Ru 4p", "DFT's"], [52.3, 59.7, 4, "98% Ru 4p", "DFT's"], [75.4, 37.3, 2, "96% Ru 4s", "DFT's"], [282.0, 435.4, 2, "99% C 1s", "DFT's"], [523.9, 793.7, 2, "100% O 1s", "DFT's"]], "BEB_cross_section_Å²": {"8 eV": 0.00647, "10 eV": 0.607, "12 eV": 1.54, "15 eV": 2.96, "20 eV": 5.29, "30 eV": 8.23, "50 eV": 10.4, "70 eV": 11.0, "100 eV": 10.7, "200 eV": 8.72, "500 eV": 5.26, "1000 eV": 3.22}, "its_peak": {"eV": 74, "Å²": 11.0}, "BEB_rate_coefficient_for_Maxwellian_electrons_m³_per_s": {"kT = 2 eV": 7.4e-16, "kT = 3 eV": 4.4e-15, "kT = 5 eV": 2.2e-14, "kT = 10 eV": 9.1e-14}, "agreement": "Its first level, at 7.90 eV, is 2% below ωB97M-V's vertical ionisation energy. Its peak is 18% above that on Hartree–Fock's levels, and its rate at kT = 3 eV is 58% above theirs."}, "in_ωB97M-V": {"dipole_moment_D": 4.01, "mean_polarisability_Å³": 7.74}, "atoms_in_ωB97X-D3(BJ)_Å": "Ru 0.000 0.000 0.000; H -0.529 -1.079 0.997; C 0.774 -1.382 -0.825; O 1.256 -2.301 -1.327", "run_times": ["ωB97X-D3(BJ) relaxations of a neutral species, with its vibrations, and its single points in four functionals and with spin–orbit coupling, and its ions at that structure, its Hartree–Fock orbitals and its dipole in small fields, in PySCF (4 atoms): 437 s on 4 vCPUs (Intel Xeon).", "ωB97X-D3(BJ) single points of a neutral and its cation, with the neutral's Hartree–Fock orbitals and G0W0 levels, in PySCF (4 atoms): 28 s on 4 vCPUs (Intel Xeon)."]}